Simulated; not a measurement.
{"formula": "CaGeSe2", "space_group": "Pmn2_1", "property": "refractive index and optical absorption", "method": {"name": "r²SCAN+rVV10 by independent particles, moved to HSE06's gap, without excitons, local fields, phonons or spin–orbit coupling", "program": "dft", "known_error": "In our tests on 54 crystals with direct gaps over 1.2 eV, it missed the refractive index measured below the gap by 3% on average, while Abbe numbers were about a quarter too high, and absorption near the edge was often only half the measured."}, "notes": ["The onsets share the error of HSE06's gap. In our tests on 150 semiconductors to which it gave 1 to 4 eV, HSE06 missed the measured gap by 0.3 eV on average, and was up to about 1 eV too narrow in ionic ones.", "Coordinates of k are in the reciprocal axes of the conventional cell.", "The remaining notes are on the crystal's structure and ground state.", "The gap in r²SCAN+rVV10 is typically 20 to 30% too narrow, by our tests."], "caution": "Some of these results are doubtful; see the notes after them.", "structure": {"cell": {"a": 4.036, "b": 11.659, "c": 4.172}, "sites": [["Ca", "2a", 0, 0.128, 0], ["Ge", "2a", 0, 0.6216, 0.0272], ["Se", "2a", 0, 0.3819, 0.9362], ["Se", "2a", 0, 0.8717, 0.0017]], "relaxed_in": "r²SCAN+rVV10", "starting_structure": "a calculated one from the Open Quantum Materials Database"}, "values": {"refractive_index_at_long_wavelengths": 3.35, "electronic_permittivity": 11.2, "refractive_index_at_589_nm": 3.95, "refractive_index_at_589_nm_by_polarisation": {"along a": 4.5, "along b": 3.51, "along c": 3.89}, "birefringence_at_long_wavelengths": 0.541, "birefringence_at_589_nm": 0.987, "abbe_number": null, "onset_of_direct_absorption_at_1_per_μm_eV": 1.41, "onset_above_band_gap_eV": 0.01, "onset_of_direct_absorption_at_10_per_μm_eV": 1.78, "direct_absorption_at_589_nm_per_μm": 16, "efficiency_of_an_ideal_solar_cell_0.5_μm_thick_by_direct_absorption_percent": 33.1}, "ground_state": {"method": "r²SCAN+rVV10", "program": "dft", "energy_above_hull_meV_per_atom": 63, "magnetic_order": "none"}, "notes_on_the_results": {"notes": ["Every transition is moved up by 0.24 eV, which makes the least direct gap 1.41 eV, as in HSE06. That is also its band gap.", "The transition across r²SCAN+rVV10's least direct gap, at a point near k = (0, 0.31, 0.44), is allowed: its Kane energy 2|p|²/m is 2.36 eV, as a mean over polarisations (0.00 along a, 0.13 along b and 6.9 along c).", "Some polarisation reaches 1 per μm at 1.41 eV, and at 1.67 eV all of them do, a spread of 0.26 eV. By axis, it is first reached at 1.41 eV along a, 1.67 eV along b and 1.41 eV along c.", "Up to 8 eV, the mean ε₂, smoothed by 0.1 eV, has peaks of 16 at 2.8 eV and 16 at 4.1 eV.", "Light of 589 nm lies above the direct gap, so the index there is the real part of a complex one, which we haven't tested and which can change fast with the wavelength. The mean index rises by 0.4720 from 656 to 486 nm, for an Abbe number of 6.3, which doesn't count, since the crystal absorbs at or near those wavelengths.", "Sunlight (AM1.5G) offers 32.7 mA/cm² above the band gap of 1.41 eV, of which a film 500 nm thick on a mirror, with no reflection at its front, absorbs 32.5. With only the radiative loss of a perfect absorber with that gap, a film's efficiency would be 33.1%.", "Spin–orbit coupling, which is left out, narrows the band gap by 0.06 eV, and may move the onsets by as much.", "The remaining notes are on the crystal's structure and ground state.", "Another structure of this formula, one from Alexandria in space group Pm, lies 27 meV per atom below the crystal."]}, "run_times": {"this_property": ["HSE06 single point with band energies (8 atoms, 96 k-points, bands at 7 k-points): 57 s on 16 vCPUs (Intel Xeon).", "r²SCAN+rVV10 single point with independent-particle optics (8 atoms, 100 k-points, 50-point k-mesh for the optics, 103 bands, k·p interpolation between the k-points): 55 s on 4 vCPUs (Intel Xeon).", "r²SCAN+rVV10 single point with independent-particle optics (8 atoms, 100 k-points, 1 k-point for the optics, 23 empty bands): 35 s on 4 vCPUs (Intel Xeon).", "Together these used 21 vCPU-minutes."]}}